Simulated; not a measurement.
{"formula": "TiFeP", "space_group": "Pnma", "property": "magnetic moments under pressure", "method": {"name": "r²SCAN, from cells of slightly less and more volume with the shape and atoms relaxed, at 0 K", "program": "dft", "known_error": "In our tests of r²SCAN on three strongly magnetic metals, the net moment's fall with pressure was within 12% of the measured one in two of them, but three times too small in YFe₂, and in 29 crystals whose d ln m/d ln V was 1 or more, another meta-GGA found no magnetic order in half, and typically differed by a factor of two in the rest."}, "notes": ["The remaining notes are on the crystal's structure and ground state.", "r²SCAN puts the magnetic metals Cr, Fe and Co too low in energy beside many of their compounds, so one that has been made can seem unstable, most of all where that element is among its competing phases.", "r²SCAN can give a metal moments that are too large, or that the real one lacks, and can choose the wrong order."], "values": {"log_moment_slope_with_log_volume": 2.42, "hydrostatic_bulk_modulus_GPa": 166}, "structure": {"cell": {"a": 6.115, "b": 3.433, "c": 7.19}, "sites": [["Ti", "4c", 0.0344, 0.25, 0.1691], ["Fe", "4c", 0.1356, 0.25, 0.5634], ["P", "4c", 0.2604, 0.25, 0.8688]], "relaxed_in": "r²SCAN", "starting_structure": "a calculated one from the Materials Project"}, "ground_state": {"method": "r²SCAN", "program": "dft", "energy_above_hull_meV_per_atom": 16, "magnetic_order": "antiferromagnetic"}, "notes_on_the_results": {"notes": ["With 2% less and more volume (steps of 0.02 in ln V), and the shape and atoms relaxed, in the same magnetic order, the pressure changes by +3.47 and −3.17 GPa, which is a bulk modulus of 166 GPa. Each 1% of volume changes a by 0.30%, b by 0.29% and c by 0.41%.", "The integral of the spin density's size, which is 0.82 μB per atom, changes by −4.97% when squeezed and by +4.71% when stretched, so d ln m/d ln V is 2.42.", "The remaining notes are on the crystal's structure and ground state.", "The crystal lies 16 meV per atom above another structure of this formula, one from the Materials Project in space group P-62m."]}, "run_times": {"this_property": ["r²SCAN relaxation in a fixed cell, 6 runs (12 atoms, 588 k-points, spin-polarised): from 34 s (2 steps) to 64 s (4 steps) on 16 vCPUs (AMD EPYC), summing to 5.0 min."]}}